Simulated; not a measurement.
{"formula": "RbHS3", "space_group": "P2_1", "property": "spin–orbit splittings at the band edges", "method": {"name": "r²SCAN with spin–orbit coupling", "program": "dft", "known_error": "In our tests on 11 semiconductors with no atom heavier than tellurium, r²SCAN's split-off energies were typically 5% under the measured ones (in Carrier and Wei, arXiv:cond-mat/0403409), while its gaps are usually too narrow, and its spin splittings have had only one test against measurement (Sakano et al., arXiv:1205.3005)."}, "notes": ["The bands, and so the gap, were made self-consistent with spin–orbit coupling, with no atom moved.", "Coordinates of k are in the reciprocal axes of the conventional cell.", "The remaining notes are on the crystal's structure and ground state.", "The gap in r²SCAN+rVV10 is typically 20 to 30% too narrow, by our tests."], "values": {"r²SCAN_gap_without_the_coupling_eV": 2.16, "r²SCAN_gap_with_the_coupling_eV": 2.16, "valence_top_at": "zone-boundary point k = (0, 0, 0.5)", "conduction_bottom_at": "zone-boundary point k = (0.5, 0, −0.5)", "valence_spin_splitting_meV": 0, "valence_spin_splitting_coefficient_α_eV_Å": "under 0.05", "conduction_spin_splitting_meV": 0, "conduction_spin_splitting_coefficient_α_eV_Å": "under 0.05"}, "structure": {"cell": {"a": 4.992, "b": 7.81, "c": 6.426, "beta": 105.43}, "sites": [["Rb", "2a", 0.0373, 0, 0.3047], ["H", "2a", 0.2565, 0.0847, 0.8789], ["S", "2a", 0.0726, 0.4136, 0.21], ["S", "2a", 0.3578, 0.6024, 0.3327], ["S", "2a", 0.4788, 0.204, 0.9071]], "relaxed_in": "r²SCAN+rVV10", "starting_structure": "a calculated one from the Alexandria database"}, "ground_state": {"method": "r²SCAN+rVV10", "program": "dft", "energy_above_hull_meV_per_atom": 36, "magnetic_order": "none"}, "notes_on_the_results": {"notes": ["Without the coupling, neither edge is a threefold level that lies clear of the other bands, so no split-off energy is given.", "Spins at the valence edge: the band's two branches lie within 1 meV of each other. Near the zone-boundary point k = (0, 0, 0.5) they have no splitting that is linear in k, or one with a coefficient under 0.05 eV Å. The fit gives about 0.030, which is too small to be resolved here.", "Spins at the conduction edge: the band's two branches lie within 1 meV of each other. Near the zone-boundary point k = (0.5, 0, −0.5) they have no splitting that is linear in k, or one with a coefficient under 0.05 eV Å. The fit gives about 0.027, which is too small to be resolved here."]}, "run_times": {"this_property": ["r²SCAN single point, 2 runs (10 atoms): 11 s (40 k-points) and 32 s (160 k-points) on 4 vCPUs (Intel Xeon).", "r²SCAN single point with band energies (10 atoms, 40 k-points, bands at 102 k-points): 6 s on 16 vCPUs (AMD EPYC).", "r²SCAN single point with band energies, 2 runs (10 atoms, 40 k-points): 21 s (bands at 10 k-points) and 26 s (bands at 28 k-points) on 4 vCPUs (Intel Xeon).", "r²SCAN+SOC single point with band energies (10 atoms, 40 k-points, with a search for the band edges over many further k-points): 18 s on 16 vCPUs (AMD EPYC).", "Together these used 12 vCPU-minutes."]}}